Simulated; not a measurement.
{"formula": "K2PbRh2O6", "space_group": "C2/m", "property": "refractive index and optical absorption", "method": {"name": "r²SCAN by independent particles, moved to HSE06's gap, without excitons, local fields, phonons or spin–orbit coupling", "program": "dft", "known_error": "In our tests on 54 crystals with direct gaps over 1.2 eV, it missed the refractive index measured below the gap by 3% on average, while Abbe numbers were about a quarter too high, and absorption near the edge was often only half the measured."}, "notes": ["If p, d or f levels of Pb form a band edge, spin–orbit coupling mixes them, which can brighten a weak or forbidden transition, though not one that parity forbids, and can shrink the spread between polarisations.", "The onsets share the error of HSE06's gap. In our tests on 13 compounds of Ru, Rh or Os without moments, to which it gave under 2.3 eV, HSE06's gap was always wider than the measured one, by 0.35 eV on average.", "Coordinates of k are in the reciprocal axes of the conventional cell.", "The remaining notes are on the crystal's structure and ground state.", "In our tests on compounds of Rh, Ir, Pd, Pt or Au with oxygen or a halogen, the gap in r²SCAN was typically 30 to 50% narrower than HSE06's, which may itself be too wide."], "caution": "Some of these results are doubtful; see the notes after them.", "structure": {"cell": {"a": 5.504, "b": 9.68, "c": 6.372, "beta": 107.77}, "sites": [["K", "4g", 0, 0.1678, 0], ["Pb", "2c", 0, 0, 0.5], ["Rh", "4h", 0, 0.3337, 0.5], ["O", "4i", 0.2964, 0, 0.3275], ["O", "8j", 0.235, 0.1791, 0.67]], "relaxed_in": "r²SCAN", "starting_structure": "a guess, made by putting other elements into another crystal's structure, and relaxing or resizing it with learned potentials"}, "values": {"refractive_index_at_long_wavelengths": 2.38, "electronic_permittivity": 5.68, "refractive_index_at_589_nm": 2.66, "refractive_index_at_589_nm_by_polarisation": {"perpendicular to the ab plane": 2.04, "along a": 2.91, "along b": 2.94}, "birefringence_at_long_wavelengths": 0.597, "birefringence_at_589_nm": 0.899, "abbe_number": null, "onset_of_direct_absorption_at_1_per_μm_eV": 2.75, "onset_above_band_gap_eV": 0.39, "onset_of_direct_absorption_at_10_per_μm_eV": 2.8, "direct_absorption_at_589_nm_per_μm": 0, "efficiency_of_an_ideal_solar_cell_0.5_μm_thick_by_direct_absorption_percent": 6.6}, "ground_state": {"method": "r²SCAN", "program": "dft", "energy_above_hull_meV_per_atom": 0, "magnetic_order": "none"}, "notes_on_the_results": {"notes": ["Every transition is moved up by 1.06 eV, which makes the least direct gap 2.75 eV, as in HSE06. The band gap in HSE06 is 2.37 eV, and without phonons nothing is absorbed between the two.", "The transition across r²SCAN's least direct gap, at a point near k = (0.07, 0.11, −0.02), is weak: its Kane energy 2|p|²/m is 0.53 eV, as a mean over polarisations. The first transition at that point whose mean Kane energy is 1 eV or more lies 2.01 eV higher. But absorption is strong just above that gap, so the transition across the least direct gap doesn't describe the edge.", "Some polarisation reaches 1 per μm at 2.75 eV, and at 2.98 eV all of them do, a spread of 0.23 eV. The first polarisation lies along a and the last perpendicular to the ab plane, 90° apart.", "Up to 10 eV, the mean ε₂, smoothed by 0.1 eV, has peaks of 12 at 3.2 eV, 8.4 at 6.6 eV and 4.5 at 7.7 eV.", "The mean index rises by 0.3970 from 656 to 486 nm, for an Abbe number of 4.2, which doesn't count, since with phonons the crystal would absorb some of that light across its indirect gap.", "Sunlight (AM1.5G) offers 8.0 mA/cm² above the band gap of 2.37 eV, of which a film 500 nm thick on a mirror, with no reflection at its front, absorbs 3.5 by direct transitions. With only the radiative loss of a perfect absorber with that gap, a film's efficiency would be 6.6%. With so indirect a gap a real film also absorbs with a phonon's help, as silicon does, and could be far more efficient."]}, "run_times": {"this_property": ["HSE06 single point with band energies (11 atoms, 100 k-points, bands at 8 k-points): 17 s on 16 vCPUs (AMD EPYC).", "r²SCAN single point with independent-particle optics (11 atoms, 100 k-points, 96 bands, k·p interpolation between the k-points): 49 s on 4 vCPUs (Intel Xeon).", "r²SCAN single point with independent-particle optics (11 atoms, 100 k-points, 1 k-point for the optics, 27 empty bands): 14 s on 4 vCPUs (Intel Xeon).", "Together these used 8.7 vCPU-minutes."]}}